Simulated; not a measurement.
{"formula": "Sr3Au4Al4", "space_group": "Immm", "property": "relaxed structure and formation energy", "method": {"name": "r²SCAN", "program": "our DFT code", "known_error": "On alloys and other crystals with few anions or none in our tests, it missed measured formation enthalpies by 0.05 eV per atom and volumes by 1.5% on average. Its competing phases and elements may have used any of our builds. Put on one zero, their energies agreed within 0.13 meV per atom in nine of ten, but about one magnetic run in fifty ended in another state."}, "notes": ["A learned potential took the relaxation's first steps, and DFT finished it. No distortion of lower symmetry was looked for, except any that an order of spins or orbitals brings, so the crystal may be unstable against one.", "The values with spin–orbit coupling rest on a further run, with no atom moved. All the others leave it out. In our tests on six compounds, our DFT code and VASP differed by 0.01 eV per atom on average in the coupling's effect on the formation energy.", "The hull is built from a list of measured and predicted phases of these elements, in the same method. Most of those were relaxed by a learned potential and then loosely by DFT, which in a few left the potential's cell as it was.", "In our tests the cohesive energies of 22 transition metals missed by 0.4 eV per atom on average, and a compound carries its elements' errors in proportion.", "The states at the Fermi level are averaged over about 0.1 eV.", "A label such as Sr1 counts that element's sites, in the structure's order.", "The formation energy is relative to fcc Sr (ferromagnetic in r²SCAN, unlike the real metal; the moments lower that metal by about 8 meV per Sr atom), fcc Au and fcc Al."], "caution": "Some of these results are doubtful; see the notes after them.", "structure": {"cell": {"a": 4.389, "b": 7.473, "c": 14.926}, "sites": [["Sr", "2a", 0, 0, 0], ["Sr", "4j", 0.5, 0, 0.3793], ["Au", "4h", 0, 0.2108, 0.5], ["Au", "4i", 0, 0, 0.2189], ["Al", "8l", 0, 0.3093, 0.3211]], "relaxed_in": "r²SCAN", "before_relaxation": {"source": "a guess, made by putting other elements into a known structure and scaling its cell", "space_group": "Immm", "cell": {"a": 4.461, "b": 7.477, "c": 14.91}, "sites": [["Sr", "2a", 0, 0, 0], ["Sr", "4j", 0.5, 0, 0.3782], ["Au", "4h", 0, 0.2062, 0.5], ["Au", "4i", 0, 0, 0.2186], ["Al", "8l", 0, 0.3066, 0.324]]}}, "values": {"formation_energy_eV_per_atom": -0.677, "energy_above_hull_meV_per_atom": 14, "cohesive_energy_eV_per_atom": 3.72, "band_gap_eV": 0.0, "states_at_fermi_level_per_eV_per_atom": 0.41, "unenhanced_sommerfeld_coefficient_mJ_per_K2_per_mol_of_atoms": 0.96, "density_g_per_cm3": 7.86, "volume_Å3_per_atom": 22.25, "magnetic_order": "none", "formation_energy_with_spin_orbit_eV_per_atom": -0.696, "band_gap_with_spin_orbit_eV": 0.0, "states_at_fermi_level_with_spin_orbit_per_eV_per_atom": 0.45, "dimensions_of_bonding": 3, "is_polar": false, "nearest_neighbours_Å": {"Au–Al": 2.68, "Sr–Au": 3.08}, "neighbours": {"Sr1": "6 Au (4 at 3.08 and 2 at 3.27 Å)", "Sr2": "6 Au at 3.25 Å, 6 Al (4 at 3.30 and 2 at 3.31 Å) and 1 Sr at 3.60 Å", "Au1": "2 Al at 2.77 Å (149° apart), 6 Sr (2 at 3.08 and 4 at 3.25 Å) and 1 Au at 3.15 Å", "Au2": "6 Al (4 at 2.68 and 2 at 2.77 Å) and 3 Sr (2 at 3.25 and 1 at 3.27 Å)", "Al": "4 Au (2 at 2.68 and 2 at 2.77 Å), 3 Al (1 at 2.85 and 2 at 3.18 Å) and 3 Sr (2 at 3.30 and 1 at 3.31 Å)"}, "lowest_mixture_of_other_formulas": [{"formula": "SrAuAl", "space_group": "P2_13", "share_of_atoms": 0.545, "formation_energy_eV_per_atom": -0.682, "structure_is_from": "Alexandria"}, {"formula": "SrAu2Al2", "space_group": "I4/mmm", "share_of_atoms": 0.455, "formation_energy_eV_per_atom": -0.701, "structure_is_from": "OQMD"}], "energy_above_that_mixture_meV_per_atom": 14}, "notes_on_the_results": {"notes": ["Another structure of this formula, one from Alexandria in space group I-43m, lies 11 meV per atom below the crystal. That structure has a formation energy of −0.688 eV per atom and 23.5 Å³ per atom, and is listed with 11 atoms in its primitive cell. On its own mesh of k-points, that structure's gap is zero in r²SCAN.", "No lower state came from starting with parallel spins."]}, "run_times": {"relaxation_and_ground_state": ["The learned potential PET-MAD, first guess at the structure, which DFT may not use (11 atoms): 12 s on 4 vCPUs (AMD EPYC).", "Our DFT code, r²SCAN single point, 4 runs (11 atoms): from 10 s (45 k-points, spin-polarised) to 18 s (135 k-points, spin-polarised, light settings) on 4 vCPUs (Intel Xeon), summing to 58 s.", "Our DFT code, r²SCAN single point (11 atoms, 432 k-points): 11 s on 16 vCPUs (Intel Xeon).", "Our DFT code, r²SCAN relaxation, 2 runs (11 atoms): 9 s (160 k-points, 5 steps) and 16 s (432 k-points, 4 steps) on 16 vCPUs.", "Our DFT code, r²SCAN single point with band energies (11 atoms, 192 k-points, bands at 175 k-points): 10 s on 16 vCPUs (AMD EPYC).", "Our DFT code, r²SCAN single point with density of states (11 atoms, 80 k-points, 640-point k-mesh for the density of states): 10 s on 16 vCPUs (Intel Xeon).", "Our DFT code, r²SCAN+SOC single point with density of states (11 atoms, 80 k-points, 640-point k-mesh for the density of states): 20 s on 16 vCPUs (AMD EPYC).", "Together these used 25 vCPU-minutes."]}}